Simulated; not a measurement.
{"formula": "TaNiP", "space_group": "Pnma", "property": "Bader charges", "method": {"name": "r²SCAN, with Bader's analysis of the density", "program": "our DFT code", "known_error": "In our tests on over 100 crystals, our DFT code's and VASP's mean charges of an element differed by 0.01 e in the median, and by about 0.3 e at most, in perchlorates, where our DFT code's match a calculation with all the electrons."}, "notes": ["A Bader charge is not an oxidation state: in a salt it's usually smaller, and in an alloy it also counts how the atoms share the space.", "Our own script averages the atoms' charges, and gives any maximum of the density on a bond between two like atoms of a non-metal or metalloid to those atoms.", "Electrons between the atoms, as in an electride, count as an atom's unless the density has a maximum there.", "The values leave out spin–orbit coupling."], "structure": {"cell": {"a": 6.086, "b": 3.559, "c": 7.059}, "sites": [["Ta", "4c", 0.021, 0.25, 0.1656], ["Ni", "4c", 0.1512, 0.25, 0.5698], ["P", "4c", 0.2841, 0.25, 0.8777]], "relaxed_in": "r²SCAN", "starting_structure": "a calculated one from the Materials Project"}, "values": {"mean_charges_e": {"Ta": 1.29, "Ni": -0.13, "P": -1.16}, "mean_basin_volumes_Å3": {"Ta": 13.1, "Ni": 10.5, "P": 14.7}}, "ground_state": {"method": "r²SCAN", "program": "our DFT code", "energy_above_hull_meV_per_atom": 0, "magnetic_order": "none"}, "run_times": {"this_property": ["Our DFT code, r²SCAN single point with Bader charges (12 atoms, 588 k-points): 47 s on 4 vCPUs (Intel Xeon)."]}}